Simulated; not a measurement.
{"formula": "CsCuZnTe2", "space_group": "Cmme", "property": "refractive index and optical absorption", "method": {"name": "r²SCAN+rVV10 by independent particles, moved to HSE06's gap, without excitons, local fields, phonons or spin–orbit coupling", "program": "dft", "known_error": "In our tests on 54 crystals with direct gaps over 1.2 eV, it missed the refractive index measured below the gap by 3% on average, while Abbe numbers were about a quarter too high, and absorption near the edge was often only half the measured."}, "notes": ["If p, d or f levels of Te form a band edge, spin–orbit coupling mixes them, which can shrink the spread between polarisations.", "The onsets share the error of HSE06's gap. In our tests on 80 compounds of Cu or Ag, HSE06 missed the measured gap by 0.35 eV on average, and was usually too narrow.", "The remaining notes are on the crystal's structure and ground state.", "r²SCAN+rVV10 puts Cu's and Ag's filled d levels too high, so such a compound's gap is typically 0.6 to 1.1 eV too narrow, and can close.", "With spin–orbit coupling a gap in r²SCAN+rVV10 is usually too narrow, so it needn't be nearer the real one than the gap without."], "caution": "Some of these results are doubtful; see the notes after them.", "structure": {"cell": {"a": 6.516, "b": 14.808, "c": 6.698}, "sites": [["Cs", "4g", 0, 0.25, 0.2341], ["Cu", "4c", 0, 0, 0], ["Zn", "4b", 0.25, 0, 0.5], ["Te", "8m", 0, 0.1042, 0.7198]], "relaxed_in": "r²SCAN+rVV10", "starting_structure": "a calculated one from the Alexandria database"}, "values": {"refractive_index_at_long_wavelengths": 2.41, "electronic_permittivity": 5.83, "refractive_index_at_589_nm": 2.6, "refractive_index_at_589_nm_by_polarisation": {"along a": 2.65, "along b": 2.48, "along c": 2.68}, "birefringence_at_long_wavelengths": 0.133, "birefringence_at_589_nm": 0.203, "abbe_number": null, "onset_of_direct_absorption_at_1_per_μm_eV": 2.73, "onset_above_band_gap_eV": 0.3, "onset_of_direct_absorption_at_10_per_μm_eV": 3.12, "direct_absorption_at_589_nm_per_μm": 0, "efficiency_of_an_ideal_solar_cell_0.5_μm_thick_by_direct_absorption_percent": 7.2}, "ground_state": {"method": "r²SCAN+rVV10", "program": "dft", "energy_above_hull_meV_per_atom": 78, "magnetic_order": "none"}, "notes_on_the_results": {"notes": ["Every transition is moved up by 0.75 eV, which makes the least direct gap 2.70 eV, as in HSE06. The band gap in HSE06 is 2.43 eV, and without phonons nothing is absorbed between the two.", "The transition across r²SCAN+rVV10's least direct gap, at Γ, is allowed: its Kane energy 2|p|²/m is 1.01 eV, as a mean over polarisations (3.0 along a, 0.00 along b and 0.00 along c).", "Some polarisation reaches 1 per μm at 2.70 eV, and at 3.14 eV all of them do, a spread of 0.44 eV. By axis, it is first reached at 2.70 eV along a, 3.14 eV along b and 2.93 eV along c.", "Up to 10 eV, the mean ε₂, smoothed by 0.1 eV, has a peak of 11 at 5.8 eV.", "The mean index rises by 0.1958 from 656 to 486 nm, for an Abbe number of 8.2, which doesn't count, since the crystal absorbs at or near those wavelengths.", "Sunlight (AM1.5G) offers 7.1 mA/cm² above the band gap of 2.43 eV, of which a film 500 nm thick on a mirror, with no reflection at its front, absorbs 3.7 by direct transitions. With only the radiative loss of a perfect absorber with that gap, a film's efficiency would be 7.2%.", "Spin–orbit coupling, which is left out, narrows the least direct gap by 0.24 eV, and may move the onsets by as much."]}, "run_times": {"this_property": ["HSE06 single point with band energies (10 atoms, 36 k-points, bands at 6 k-points): 43 s on 16 vCPUs (Intel Xeon).", "r²SCAN+rVV10 single point with independent-particle optics (10 atoms, 75 k-points, 129 bands, k·p interpolation between the k-points): 94 s on 4 vCPUs (Intel Xeon).", "r²SCAN+rVV10 single point with independent-particle optics (10 atoms, 75 k-points, 1 k-point for the optics, 20 empty bands): 56 s on 4 vCPUs (Intel Xeon).", "Together these used 21 vCPU-minutes."]}}